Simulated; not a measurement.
{"formula": "BaNiPdSn2", "space_group": "I-4m2", "property": "orbital make-up of the electronic states", "method": {"name": "r²SCAN, with Löwdin's projections of the states", "program": "our DFT code", "known_error": "In our tests on 61 crystals, our DFT code and VASP agreed within 0.05 eV on a centre and 1 point on a share nine times in ten, but another choice of orbitals often changes a share by 10 to 60% of itself, and typically moves a centre by 0.1 eV, or by 0.3 for an early metal's d and 0.7 for a metal's p."}, "notes": ["Our DFT code projects the states on free atoms' orbitals, made orthogonal by Löwdin's method, and our own script averages over energy, so counts and shares are approximate.", "A shell's centre is the mean energy of the middle 80% of its filled states, over all its element's atoms, and its marks are the means around their 10% and 90% points. Its count includes its share of the bonds, so a formally empty shell has one too.", "Energies are from the Fermi level, and states are counted down to −12 eV, or −17 for Ba 5p, Sn 5s and Sn 5p. A shell may have gaps between its marks, so its centre is a mean and needn't be a level. Weight in a distant band can pull a mark far out, and the centre too.", "Densities of states are of both spins, and are converged to about 5%, except beside narrow peaks and in dips. Those at the Fermi level are averaged over about 0.1 eV, so beside a steep edge they take in its tail.", "The rest of the states lies in shells that aren't named, such as most elements' outer s, or in no orbital, as between the atoms. Most metals' empty p shells aren't projected on, so their neighbours' counts and shares take in part of that weight.", "The empty d shell of Ba is projected on for the shares, and not for the counts.", "The d shell of Ba is wide enough to take in part of the neighbours' states, so its weight at the Fermi level can be too high.", "These states are calculated without spin–orbit coupling, which would split Ba 5p and Sn 5p."], "structure": {"cell": {"a": 4.685, "c": 11.145}, "sites": [["Ba", "2a", 0, 0, 0], ["Ni", "2c", 0, 0.5, 0.25], ["Pd", "2d", 0, 0.5, 0.75], ["Sn", "4e", 0, 0, 0.3535]], "relaxed_in": "r²SCAN", "starting_structure": "a calculated one from the Alexandria database"}, "values": {"filled_shells": {"Ba 5p": {"electrons_per_atom": 6.0, "centre_eV": -13.61, "lower_mark_eV": -13.8, "upper_mark_eV": -13.2}, "Ni 3d": {"electrons_per_atom": 9.0, "centre_eV": -1.5, "lower_mark_eV": -2.3, "upper_mark_eV": -0.6}, "Pd 4d": {"electrons_per_atom": 9.4, "centre_eV": -3.32, "lower_mark_eV": -4.4, "upper_mark_eV": -1.9}, "Sn 5s": {"electrons_per_atom": 1.6, "centre_eV": -7.45, "lower_mark_eV": -8.7, "upper_mark_eV": -2.8}, "Sn 5p": {"electrons_per_atom": 3.1, "centre_eV": -2.55, "lower_mark_eV": -5.1, "upper_mark_eV": -0.4}}, "states_at_the_fermi_level_per_eV_per_atom": 0.67, "mean_states_per_eV_per_atom_in_ranges_from_the_fermi_level": {"−1.5 to 0 eV": 0.94, "−0.3 to 0 eV": 0.66, "0 to 0.3 eV": 0.67, "0 to 1.5 eV": 0.45}, "shares_at_the_fermi_level_percent": {"Sn 5p": 37, "Ni 3d": 25, "Ba 5d": 18, "Pd 4d": 9, "Sn 5s": 3, "the rest": 7}, "states_at_the_fermi_level_per_eV_per_atom_of_its_element": {"Ba 5d": 0.6, "Ni 3d": 0.84, "Pd 4d": 0.3, "Sn 5s": 0.057, "Sn 5p": 0.63}}, "ground_state": {"method": "r²SCAN", "program": "our DFT code", "energy_above_hull_meV_per_atom": 70, "magnetic_order": "none"}, "notes_on_the_results": {"notes": ["Within 1.5 eV of the Fermi level the density of states, per eV and atom and averaged over about 0.1 eV, is highest (2.18) at −1.30 eV. It stays above half of that from −2.23 to −1.18 eV, which reaches beyond those 1.5 eV. Within 1.5 eV of the Fermi level it is lowest (0.24) at the upper end of that range."]}, "run_times": {"this_property": ["Our DFT code, r²SCAN single point with density of states, 2 runs (5 atoms, 8×8×8 k-mesh, 15×15×15 k-mesh for the density of states): 60 to 66 s each on 4 vCPUs (AMD EPYC).", "Of these, the runs added for the analysis of the shells (methods run: r²SCAN) used 4.4 vCPU-minutes.", "Of these, the runs added for the analysis of the Fermi level (methods run: r²SCAN) used 4.0 vCPU-minutes.", "A calculation may also rest on runs that weren't added for it."]}}